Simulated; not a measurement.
{"material": "amorphous SiO₂/largely crystalline HfO₂ with an oxide layer of 50% Ga and 50% Sr", "family": "dipole layers between amorphous silica and largely crystalline hafnia", "design": {"dopant": "Sr", "codopant": "Ga", "share": 50}, "added_cations_1e14_per_cm2": {"Ga": 3.63, "Sr": 3.63}, "method": "Learned potentials made this structure. NEP89 quenched the two films, and PET-MAD relaxed them, and then, with every mass set to 25 u, melted the middle of the stack at 5000 K, held it at 3200 K for 4.5 ps, cooled it to 1400 K in 9 ps and then to 100 K, and relaxed it. r²SCAN at 500 eV (PAW, Γ point, dipole correction) then relaxed it for up to 12 steps, towards 0.12 eV/Å. Atoms tagged 0 stayed where the potentials put them, and those tagged 2 moved as one body. The undoped stacks' and crystalline oxides' values were calculated beforehand in the DFT code, with the same PAW files. A threshold shift is the vacuum step of a blank, which is the same stack with a layer of HfO₂, less this stack's.", "check_against_measurements": "This method missed its check: for six elements, differences between mean shifts were 0.32 V off, where 0.25 was allowed and predicting no change gives 0.44. That supports a large change's direction, and not its size. The other quantities are unchecked. No measured shift was compared for Ga. Measured with Sr alone, in other stacks: the most negative of five caps of unknown dose (Kirsch et al., Applied Physics Letters, 2008), whose shifts were 0.25 to 0.6 V in size (Sivasubramani et al., VLSI Symposium 2007).", "limits": "There is no silicon channel, gate metal or fixed charge, and the layer was put at the interface by hand. The potentials have no explicit long-range electrostatics. PET-MAD's energies favour large dipoles more than r²SCAN's do, so it probably exaggerates differences between layers. The slab's free faces can set its gap. The melt's height is fixed by an assumed volume for each oxide, which the added thickness mostly repeats.", "note": "This is one small glass. Its step scatters from glass to glass by 0.6 to 1.2 V, depending on the layer, so only the mean of many is a prediction. A state's shares are as the DFT code divides it among the atoms, and another division would give other shares.", "zero_of_the_shifts": "The blank only adds HfO₂ to HfO₂, which should shift nothing, yet its vacuum step lies 0.26 ± 0.05 V from that of the stack with no layer, for an unknown cause. So the zero of these shifts is unsure by about that much, and those from the blank were mostly more negative than the measured ones.", "threshold_shift_of_all_cells_V": {"mean": -0.615, "standard_error": 0.08, "cells": 128, "mean_from_the_stack_with_no_layer": -0.35}, "r2SCAN": {"vacuum_step_hafnia_less_silica_eV": -0.643, "slab_gap_eV": 4.4, "highest_filled_state_shares": {"O": 0.94, "Si": 0.02, "Hf": 0.01, "Sr": 0.02, "Ga": 0.01}, "lowest_empty_state_shares": {"O": 0.6, "Si": 0.07, "Hf": 0.13, "Sr": 0.1, "Ga": 0.1}, "threshold_shift_V": -1.252, "largest_force_left_eV_per_angstrom": 0.087, "dopants": {"Ga": {"effective_coordination_number": 4.3, "oxygen_bond_angstrom": 1.881, "share_of_its_oxygens_on_Si": 0.33, "share_of_its_oxygens_on_Hf": 0.6}, "Sr": {"effective_coordination_number": 5.29, "oxygen_bond_angstrom": 2.546, "share_of_its_oxygens_on_Si": 0.55, "share_of_its_oxygens_on_Hf": 0.45}}, "Si_O_Si_bridges": 43, "oxygens_on_one_Si": 10, "O_O_bonds": 0}, "structure_from_the_learned_potentials": {"cell_angstrom": [10.5, 10.5, 29.0], "elements": "O O O O Si Si O Si Si Si Si O O Si O O O O Si O O O Si O O O Si Si O Si Si Si Si O O O O Si O O O Si O Si O O O O Si O O O O O O Si Si O Si O O O O O Si O O O O Si O O Hf O O O O O O O O O O O O O O Hf O Hf O Hf O O Hf O O O O O Hf Hf O Hf O O O O O Hf O Hf Hf Hf O Hf O Hf O Hf O O O O O O Hf Hf Hf O Hf O O O Hf Hf Hf O O O O Hf Hf O Sr O Ga Ga O O Sr O O Ga Ga O O Sr O O Sr O", "tags": "111001101011111101001001001001000101011101111011100000110100111010100101112111121122211222112212121121212222222112221212121211122212112121121112111111111111111111", "positions_angstrom": [[3.561, 3.399, 10.864], [2.375, 2.724, 16.179], [1.575, 5.253, 11.318], [1.158, 9.436, 7.365], [10.282, 9.322, 8.171], [6.881, 7.501, 12.865], [8.495, 7.531, 13.059], [3.871, 9.848, 6.679], [4.549, 4.723, 10.756], [7.702, 5.45, 6.63], [4.149, 1.863, 10.596], [4.776, 9.083, 10.475], [0.466, 8.179, 17.472], [0.296, 9.035, 16.03], [8.215, 0.186, 13.915], [8.741, 1.749, 12.216], [6.388, 6.367, 6.431], [0.369, 8.081, 12.103], [8.786, 3.986, 9.023], [4.925, 8.612, 6.509], [10.298, 4.463, 9.355], [4.45, 1.598, 9.0], [5.206, 7.167, 7.192], [10.372, 9.385, 9.783], [5.641, 7.363, 8.757], [8.546, 9.056, 5.591], [3.377, 9.757, 9.892], [4.771, 2.083, 7.487], [7.656, 3.997, 5.896], [1.046, 5.383, 9.78], [1.164, 9.407, 5.753], [3.706, 4.853, 8.087], [9.131, 0.048, 5.994], [4.919, 4.718, 9.174], [3.899, 6.18, 7.151], [8.161, 3.597, 10.459], [9.299, 10.493, 7.623], [8.765, 3.326, 11.94], [10.046, 2.098, 14.757], [6.306, 6.156, 13.579], [9.624, 7.906, 7.71], [10.076, 7.448, 13.35], [1.955, 4.076, 13.712], [9.565, 1.049, 13.531], [5.33, 1.559, 11.585], [0.422, 7.996, 5.345], [3.029, 0.635, 10.703], [4.284, 6.366, 10.92], [5.299, 7.53, 10.327], [3.931, 3.467, 7.255], [6.352, 2.299, 7.355], [4.395, 0.877, 6.444], [0.125, 0.099, 5.287], [2.744, 9.601, 5.494], [0.358, 0.288, 13.076], [0.77, 8.27, 10.566], [9.46, 7.758, 6.075], [6.102, 8.725, 13.487], [7.792, 2.586, 6.701], [8.871, 6.288, 5.854], [6.668, 7.499, 11.221], [7.935, 4.145, 13.087], [10.314, 3.673, 12.155], [8.246, 1.367, 5.712], [6.349, 4.554, 13.257], [8.867, 2.793, 7.912], [5.729, 4.399, 11.786], [2.251, 5.004, 8.786], [7.91, 5.144, 8.236], [0.908, 4.73, 12.695], [3.472, 9.816, 8.267], [0.572, 6.915, 9.709], [1.924, 2.458, 18.188], [3.839, 5.534, 15.889], [1.481, 9.506, 23.71], [6.814, 5.818, 16.347], [3.12, 7.858, 17.953], [8.182, 4.314, 18.141], [5.831, 7.793, 18.076], [6.723, 6.008, 23.713], [0.367, 5.966, 19.169], [2.782, 4.352, 18.259], [1.795, 7.756, 21.893], [9.538, 9.511, 23.66], [9.535, 6.015, 23.667], [7.895, 2.021, 16.31], [0.509, 2.544, 19.844], [5.576, 0.758, 23.281], [4.326, 4.265, 21.7], [8.168, 6.011, 22.191], [8.477, 9.45, 20.08], [4.468, 7.748, 19.597], [4.325, 0.758, 21.695], [7.051, 4.26, 21.897], [7.158, 6.144, 18.338], [7.05, 0.759, 21.897], [3.148, 6.117, 20.007], [4.281, 6.018, 23.658], [8.494, 6.032, 20.057], [1.093, 5.53, 16.286], [5.58, 4.26, 23.285], [4.578, 0.791, 19.613], [7.05, 7.76, 21.899], [4.424, 4.208, 19.555], [1.799, 0.758, 21.893], [9.578, 0.759, 21.707], [9.537, 2.509, 23.662], [6.724, 9.51, 23.713], [1.796, 4.262, 21.887], [2.913, 9.507, 22.177], [4.282, 9.51, 23.65], [9.913, 0.739, 19.677], [1.983, 9.62, 18.236], [0.333, 0.758, 23.288], [9.577, 4.262, 21.708], [5.575, 7.759, 23.285], [1.77, 9.724, 15.991], [0.334, 4.258, 23.288], [6.783, 9.484, 16.385], [0.331, 7.756, 23.291], [9.635, 10.197, 16.106], [1.48, 6.004, 23.711], [8.374, 7.772, 18.125], [1.48, 2.511, 23.704], [5.654, 5.862, 19.648], [3.178, 2.484, 19.991], [7.11, 2.43, 18.364], [2.916, 6.009, 22.18], [8.166, 9.51, 22.189], [4.283, 2.51, 23.649], [9.727, 4.136, 19.504], [6.724, 2.509, 23.709], [5.706, 2.573, 19.896], [3.169, 9.488, 19.994], [8.168, 2.509, 22.187], [9.767, 7.778, 19.546], [2.915, 2.511, 22.175], [8.502, 0.71, 18.282], [8.434, 2.532, 20.031], [9.578, 7.756, 21.707], [10.421, 3.225, 17.51], [1.944, 6.16, 17.958], [7.068, 9.505, 18.431], [4.325, 7.758, 21.697], [9.218, 4.511, 15.71], [5.515, 3.751, 17.724], [5.417, 4.596, 16.093], [9.812, 1.596, 16.664], [0.647, 0.782, 17.929], [0.013, 5.874, 13.464], [2.105, 1.242, 14.28], [5.669, 9.496, 19.908], [3.188, 0.769, 18.091], [2.375, 4.437, 15.505], [7.769, 0.233, 15.65], [10.43, 8.072, 14.78], [0.522, 9.455, 19.713], [6.868, 10.446, 11.87], [5.964, 0.766, 18.134], [5.685, 3.765, 14.471], [5.212, 7.799, 15.664], [2.302, 8.683, 10.405]]}, "structure_after_r2SCAN": {"cell_angstrom": [10.5, 10.5, 29.0], "elements": "O O O O Si Si O Si Si Si Si O O Si O O O O Si O O O Si O O O Si Si O Si Si Si Si O O O O Si O O O Si O Si O O O O Si O O O O O O Si Si O Si O O O O O Si O O O O Si O O Hf O O O O O O O O O O O O O O Hf O Hf O Hf O O Hf O O O O O Hf Hf O Hf O O O O O Hf O Hf Hf Hf O Hf O Hf O Hf O O O O O O Hf Hf Hf O Hf O O O Hf Hf Hf O O O O Hf Hf O Sr O Ga Ga O O Sr O O Ga Ga O O Sr O O Sr O", "tags": "111001101011111101001001001001000101011101111011100000110100111010100101112111121122211222112212121121212222222112221212121211122212112121121112111111111111111111", "positions_angstrom": [[3.544, 3.368, 10.831], [2.23, 2.508, 16.124], [1.545, 5.166, 11.306], [1.158, 9.436, 7.365], [10.282, 9.322, 8.171], [6.84, 7.371, 12.828], [8.451, 7.394, 12.979], [3.871, 9.848, 6.679], [4.544, 4.675, 10.732], [7.702, 5.45, 6.63], [4.127, 1.83, 10.589], [4.736, 9.031, 10.487], [0.301, 7.973, 17.415], [0.161, 8.829, 15.985], [8.113, 0.023, 13.837], [8.686, 1.604, 12.148], [6.388, 6.367, 6.431], [0.348, 7.954, 12.083], [8.786, 3.986, 9.023], [4.925, 8.612, 6.509], [10.295, 4.448, 9.328], [4.45, 1.598, 9.0], [5.206, 7.167, 7.192], [10.361, 9.356, 9.782], [5.641, 7.363, 8.757], [8.546, 9.056, 5.591], [3.352, 9.725, 9.889], [4.771, 2.083, 7.487], [7.656, 3.997, 5.896], [1.04, 5.353, 9.775], [1.164, 9.407, 5.753], [3.706, 4.853, 8.087], [9.131, 0.048, 5.994], [4.929, 4.707, 9.155], [3.899, 6.18, 7.151], [8.153, 3.549, 10.436], [9.299, 10.493, 7.623], [8.744, 3.185, 11.902], [9.944, 1.899, 14.708], [6.289, 6.013, 13.54], [9.624, 7.906, 7.71], [10.022, 7.282, 13.29], [1.897, 3.91, 13.666], [9.472, 0.874, 13.474], [5.282, 1.503, 11.596], [0.422, 7.996, 5.345], [2.997, 0.611, 10.669], [4.244, 6.312, 10.907], [5.26, 7.477, 10.322], [3.931, 3.467, 7.255], [6.352, 2.299, 7.355], [4.395, 0.877, 6.444], [0.125, 0.099, 5.287], [2.744, 9.601, 5.494], [0.254, 0.101, 13.01], [0.746, 8.223, 10.561], [9.46, 7.758, 6.075], [6.034, 8.579, 13.445], [7.792, 2.586, 6.701], [8.871, 6.288, 5.854], [6.635, 7.405, 11.185], [7.921, 3.989, 13.065], [10.301, 3.505, 12.083], [8.246, 1.367, 5.712], [6.336, 4.413, 13.206], [8.867, 2.793, 7.912], [5.749, 4.323, 11.714], [2.251, 5.004, 8.786], [7.91, 5.144, 8.236], [0.866, 4.575, 12.65], [3.472, 9.816, 8.267], [0.574, 6.883, 9.682], [1.774, 2.235, 18.126], [3.749, 5.303, 15.798], [1.313, 9.276, 23.639], [6.702, 5.595, 16.28], [2.952, 7.632, 17.893], [8.029, 4.085, 18.074], [5.676, 7.562, 18.004], [6.556, 5.778, 23.642], [0.188, 5.738, 19.104], [2.633, 4.127, 18.191], [1.628, 7.526, 21.822], [9.371, 9.281, 23.589], [9.367, 5.785, 23.596], [7.761, 1.796, 16.24], [0.353, 2.322, 19.792], [5.408, 0.528, 23.21], [4.158, 4.035, 21.629], [8.0, 5.781, 22.12], [8.304, 9.219, 20.005], [4.307, 7.521, 19.524], [4.158, 0.528, 21.624], [6.884, 4.03, 21.826], [7.002, 5.915, 18.28], [6.883, 0.529, 21.826], [2.976, 5.895, 19.931], [4.114, 5.788, 23.587], [8.316, 5.811, 19.988], [0.976, 5.3, 16.24], [5.412, 4.03, 23.214], [4.419, 0.566, 19.544], [6.882, 7.53, 21.828], [4.273, 3.976, 19.488], [1.631, 0.528, 21.822], [9.41, 0.53, 21.636], [9.37, 2.279, 23.591], [6.557, 9.28, 23.642], [1.628, 4.032, 21.816], [2.746, 9.277, 22.106], [4.115, 9.281, 23.579], [9.75, 0.518, 19.614], [1.828, 9.397, 18.187], [0.165, 0.528, 23.217], [9.409, 4.032, 21.637], [5.408, 7.529, 23.214], [1.63, 9.523, 15.948], [0.166, 4.029, 23.217], [6.647, 9.271, 16.306], [0.163, 7.527, 23.22], [9.497, 9.982, 16.029], [1.312, 5.774, 23.64], [8.22, 7.538, 18.049], [1.313, 2.282, 23.633], [5.483, 5.632, 19.575], [3.019, 2.259, 19.918], [6.955, 2.203, 18.288], [2.748, 5.78, 22.108], [7.998, 9.28, 22.118], [4.115, 2.28, 23.578], [9.569, 3.905, 19.443], [6.557, 2.279, 23.638], [5.551, 2.348, 19.824], [3.005, 9.263, 19.927], [8.0, 2.279, 22.116], [9.594, 7.558, 19.487], [2.747, 2.281, 22.104], [8.346, 0.472, 18.21], [8.274, 2.295, 19.954], [9.41, 7.526, 21.636], [10.265, 2.996, 17.464], [1.786, 5.934, 17.93], [6.906, 9.278, 18.357], [4.157, 7.528, 21.626], [9.121, 4.308, 15.658], [5.369, 3.524, 17.645], [5.319, 4.368, 16.012], [9.666, 1.374, 16.613], [0.487, 0.564, 17.868], [-0.06, 5.707, 13.389], [1.995, 0.994, 14.276], [5.505, 9.269, 19.832], [3.025, 0.544, 18.029], [2.271, 4.227, 15.472], [7.635, 0.015, 15.569], [10.34, 7.856, 14.742], [0.356, 9.23, 19.657], [6.782, 10.328, 11.813], [5.802, 0.542, 18.063], [5.645, 3.583, 14.374], [5.124, 7.547, 15.583], [2.275, 8.652, 10.396]]}, "run_times": ["melt and quench of 2 cells with the learned potential PET-MAD, 64 runs (162 atoms): 2,303 to 5,479 s each on 4 vCPUs (AMD EPYC, Intel Xeon).", "r²SCAN relaxation, 128 runs (162 atoms): 106 to 926 s each on 16 vCPUs (AMD EPYC, Intel Xeon).", "HSE06 single point, 4 runs (162 atoms): 407 to 569 s each on 16 vCPUs (AMD EPYC)."]}